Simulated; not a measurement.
{"formula": "SrCaZnBi2", "space_group": "Cmc2_1", "property": "effective masses", "method": {"name": "r²SCAN+rVV10 without spin–orbit coupling or phonons, as the bare bands' conductivity masses, averaged over each edge's carriers at 300 K", "program": "The DFT code and BoltzTraP2 26.3.1", "known_error": "In our tests on two lead chalcogenides, of whose gaps spin–orbit coupling takes much, masses without it were about four times the measured ones or more."}, "notes": ["A carrier's mass is the harmonic mean over directions.", "The distance to the next band is the least at one k-point, among the states within 0.1 eV of the edge.", "Coordinates of k are in the reciprocal axes of the conventional cell.", "The remaining notes are on the crystal's structure and ground state.", "Without spin–orbit coupling, the gap in r²SCAN+rVV10 of a compound of Pb, Bi or Po can be far wider than the real one, as it is in PbTe and Bi₂Te₃.", "With spin–orbit coupling a gap in r²SCAN+rVV10 is usually too narrow, so it needn't be nearer the real one than the gap without."], "caution": "Some of these results are doubtful; see the notes after them.", "structure": {"cell": {"a": 4.693, "b": 17.901, "c": 7.327}, "sites": [["Sr", "4a", 0, 0.2024, 0], ["Ca", "4a", 0, 0.0142, 0.2841], ["Zn", "4a", 0, 0.4105, 0.124], ["Bi", "4a", 0, 0.1637, 0.5214], ["Bi", "4a", 0, 0.4341, 0.5093]], "relaxed_in": "r²SCAN+rVV10", "starting_structure": "a calculated one, made by putting other elements into a structure from the Materials Project or the Crystallography Open Database and relaxing it with the learned potential PET-OMat"}, "values": {"electron_mass_mₑ": 0.28, "electron_masses_by_direction_mₑ": {"along a": 0.12, "along c": 0.61, "along b": 0.93}, "electron_density_of_states_mass_mₑ": 0.43, "effective_density_of_conduction_states_at_300_K_per_cm3": 7e+18, "conduction_bottom_at": "zone-boundary point k = (0, 1, 0)", "distance_to_the_next_conduction_band_eV": 0.58, "hole_mass_mₑ": 0.25, "hole_masses_by_direction_mₑ": {"along c": 0.12, "along b": 0.45, "along a": 0.64}, "hole_density_of_states_mass_mₑ": 0.5, "effective_density_of_valence_states_at_300_K_per_cm3": 9e+18, "valence_top_at": "near k = (0, 0.16, 0)", "distance_to_the_next_valence_band_eV": 0.06}, "ground_state": {"method": "r²SCAN+rVV10", "program": "dft", "energy_above_hull_meV_per_atom": 0, "magnetic_order": "none"}, "notes_on_the_results": {"notes": ["Spin–orbit coupling, which is left out, takes much of HSE06's gap, so the real masses may be far from these, and even several times lighter.", "With spin–orbit coupling HSE06 leaves little or no gap, so the real crystal may be a semimetal without these band edges."]}, "run_times": {"this_property": ["r²SCAN+rVV10 single point with band energies, 6 runs (10 atoms, 120 k-points): from 16 s (bands at 40 k-points) to 41 s (bands at 320 k-points) on 16 vCPUs (AMD EPYC), summing to 2.5 min.", "BoltzTraP2, band interpolation and Boltzmann transport (10 atoms, 5 bands, 564 irreducible k-points): 15 s on 4 vCPUs (AMD EPYC).", "Together these used 41 vCPU-minutes."]}}